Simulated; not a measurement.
{"formula": "La3Mg9Ag2", "space_group": "Immm", "property": "optical response and colour of a metal", "method": {"name": "r²SCAN", "program": "dft", "known_error": "In our tests on 21 metals, its reflectance near 633 nm missed the measured one by 4 percentage points in the median, but by 19 to 28 in copper, TiN and AuAl₂, and in an earlier test by 38 in VN."}, "notes": ["The spectrum is that of independent particles, without local fields or spin–orbit coupling. The free electrons' damping isn't calculated, but taken as 0.1 eV. The transitions between bands are smeared by 0.1 eV, and their lifetimes, which would smooth peaks and dips, are left out.", "A reflectance is a flat surface's at normal incidence, and the colour is that of its mirror reflection in daylight. They and ε are means over polarisations. The film is free-standing and has that mean ε, and the sunlight is AM1.5G. The sphere is far smaller than the wavelength, and a value for a range is a mean over photon energy.", "r²SCAN misplaces the f levels of La, so the transitions from or to them are unreliable.", "The lowest plasmon is taken as the first energy at which ε₁ rises through zero with an ε₂ under 2, or under 5 if that zero is sharp. The strongest peak of energy loss can lie far higher. Over 8 eV ε₁ often grazes zero, so the plasmon can be many eV wide, and another zero could have counted. Its energy hasn't been tested against measurement."], "values": {"unscreened_plasma_energy_of_free_electrons_eV": 2.75, "least_unscreened_plasma_energy_over_polarisations_eV": 2.51, "polarisation_of_plasmon_and_onset": "along a", "lowest_plasmon_eV": 10.37, "interband_onset_eV": null, "reflectance_percent": {"450 nm": 58, "550 nm": 68, "633 nm": 68, "650 nm": 68}, "permittivity_at_633_nm": {"ε1": -12, "ε2": 16}, "interband_ε2": {"0.5 eV": 106, "0.75 eV": 68, "1 eV": 44, "1.25 eV": 29, "1.5 eV": 21, "2 eV": 15, "3 eV": 8.4, "5 eV": 3.8}, "plasmonic_quality_−ε1/ε2_at_633_nm": 0.74, "colour_CIELAB": {"L*": 86, "a*": -3, "b*": 8, "C*": 9}, "sunlight_absorbed_by_an_opaque_piece_percent": 32, "daylight_through_a_10_nm_film_percent": 31, "width_of_hyperbolic_range_eV": 0.0, "absorption_of_a_small_sphere_in_water_um2_per_um3": {"400 to 700 nm": 23, "700 to 1350 nm": 4.7}, "mean_interband_ε2_from_800_to_2500_nm": 48}, "structure": {"cell": {"a": 5.036, "b": 11.406, "c": 12.488}, "sites": [["La", "2a", 0, 0, 0], ["La", "4i", 0, 0, 0.2877], ["Mg", "2d", 0.5, 0, 0.5], ["Mg", "8l", 0, 0.2788, 0.1311], ["Mg", "8l", 0, 0.3618, 0.3651], ["Ag", "4h", 0, 0.1627, 0.5]], "relaxed_in": "r²SCAN", "starting_structure": "a calculated one from the Alexandria database"}, "ground_state": {"method": "r²SCAN", "program": "dft", "energy_above_hull_meV_per_atom": 89, "magnetic_order": "none"}, "notes_on_the_results": {"notes": ["The free electrons' plasma energy is 2.75 eV (2.9 along a, 2.8 along b and 2.5 along c). The plasmon is given for light polarised along a, where the crystal conducts best. With the transitions between bands, the lowest plasmon lies at 10.37 eV, where that polarisation's ε₁ rises through zero and ε₂, with the free electrons' part, is 0.37.", "For light polarised along a, the ε₂ of the transitions between bands is already over 1 at 0.3 eV, the lowest energy that is looked at, so no onset is given. A clear window, in which it stays under 1 just above the plasmon, is looked for only where the plasmon lies under 5 eV.", "At 633 nm, by axis, ε is −5.0 + 19i along a, −11 + 14i along b and −19 + 15i along c. Depending on the polarisation, it reflects 58% along a, 68% along b and 77% along c, a contrast of 19 points.", "The absorption of a small sphere of it in water has no strong, clear peak between 0.5 and 5 eV, but rises to 143 μm² per μm³ by 5 eV. The sphere's plasmon needs ε₁ near −3.5 and a small ε₂."]}, "run_times": {"this_property": ["r²SCAN single point with independent-particle optics (14 atoms, 160 k-points, 80-point k-mesh for the optics, 217 bands, k·p interpolation between the k-points): 8.6 min on 4 vCPUs (Intel Xeon)."]}}